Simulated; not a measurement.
{"material": "amorphous Sb₂₄Ga₁₀S₄₈.₈Se₁₇.₂", "family": "chalcogenide glasses", "design": {"Ge": 0, "As": 0, "Sb": 24, "Si": 0, "Ga": 10, "chalcogens": {"S": 74, "Se": 26}}, "nominal_atomic_percent": {"Sb": 24, "Ga": 10, "S": 48.84, "Se": 17.16}, "method": "One small cell of this glass, which a learned potential quenched from the melt. r²SCAN-D3 in the DFT code relaxed the atoms without spin, in a cell whose volume the potential had set, and HSE06 was run on the result. A gap lies between a cell's highest filled and lowest empty levels at Γ. The gap without tail states leaves about four orbitals per hundred atoms out of each band. The formation energy is from the elements' crystals, with no correction. The quench is many orders of magnitude faster than any real melt's, and the glass has no hydrogen or pores, so a deposited film may be denser or lighter. This composition may crystallise or unmix when it is really melted. In tests r²SCAN-D3 lowered the potential's resting cells by 20 to 75 meV/atom, so the potential's structures are approximate. No glass with Sb and without Ge was compared with measurements. In such selenides this potential has given Sb four Se at 2.72 Å, where measured Ge–Ga–Sb–Se glasses have three at 2.58 Å, so this network may be its artefact.", "check_against_measurements": "None of these values has been checked against measurements.", "atoms_in_the_cell": {"Ga": 8, "S": 40, "Sb": 20, "Se": 14}, "shows_crystalline_order": false, "formation_energy_ev_per_atom": -0.265, "relaxation": {"converged": true, "steps": 22, "energy_change_ev": -2.832, "largest_force_left_ev_per_angstrom": 0.026}, "structure_from_the_learned_potential": {"cubic_cell_side_angstrom": 12.924, "positions_angstrom": {"Ga": [[2.44, 8.576, 10.344], [10.08, 8.826, 8.416], [1.043, 1.978, 11.878], [2.247, 0.939, 5.724], [2.421, 11.524, 12.285], [2.155, 7.163, 7.19], [6.494, 5.326, 2.725], [5.648, 12.35, 0.567]], "S": [[1.041, 10.041, 11.345], [3.871, 6.129, 6.124], [8.921, 2.001, 7.961], [11.009, 10.48, 5.168], [7.458, 9.126, 12.242], [10.918, 10.336, 12.432], [1.699, 3.022, 6.519], [1.058, 12.915, 4.008], [4.189, 1.46, 4.418], [6.721, 6.636, 9.986], [5.625, 2.654, 9.812], [6.829, 3.388, 4.002], [1.424, 3.119, 2.852], [1.569, 6.434, 10.666], [5.2, 12.634, 4.115], [3.045, 2.808, 12.655], [7.141, 4.897, 7.022], [4.212, 8.483, 11.781], [7.713, 11.609, 1.427], [10.712, 7.233, 9.978], [12.564, 7.21, 0.209], [6.887, 3.452, 11.198], [2.973, 9.011, 8.21], [9.982, 1.414, 4.468], [2.865, 12.282, 7.217], [4.212, 5.253, 2.669], [5.606, 1.613, 1.138], [0.409, 7.677, 5.783], [7.507, 5.779, 0.756], [3.744, 11.216, 1.194], [8.566, 10.506, 8.818], [12.282, 0.306, 7.134], [9.45, 7.553, 6.633], [12.521, 3.519, 12.709], [7.026, 7.228, 4.033], [11.157, 4.48, 7.141], [1.093, 1.836, 9.662], [12.264, 9.7, 8.42], [10.431, 3.719, 10.556], [11.072, 0.136, 10.311]], "Sb": [[9.061, 3.556, 5.748], [8.687, 12.073, 6.857], [5.441, 8.981, 3.018], [6.008, 9.006, 10.246], [10.25, 8.001, 12.784], [11.252, 2.119, 8.778], [5.746, 5.545, 12.005], [12.682, 7.611, 2.622], [2.45, 0.958, 2.217], [8.63, 11.278, 12.027], [0.289, 10.084, 6.158], [7.522, 1.362, 2.667], [9.561, 5.287, 8.897], [3.985, 3.78, 6.763], [11.227, 2.118, 2.43], [11.209, 10.916, 2.745], [0.237, 12.286, 9.244], [1.614, 4.494, 0.817], [7.012, 7.321, 6.677], [5.071, 11.328, 6.233]], "Se": [[0.597, 0.039, 0.301], [9.646, 5.433, 3.88], [10.112, 8.499, 2.579], [9.131, 2.549, 0.979], [3.761, 9.267, 4.908], [7.499, 10.425, 5.19], [1.051, 5.641, 8.723], [3.844, 7.233, 1.778], [5.826, 12.218, 11.082], [11.712, 4.54, 3.369], [0.699, 10.021, 2.449], [6.442, 0.296, 7.494], [3.949, 4.023, 9.384], [3.529, 12.659, 10.51]]}}, "structure_relaxed_by_dft": {"cubic_cell_side_angstrom": 12.924, "positions_angstrom": {"Ga": [[2.459, 8.404, 10.505], [10.399, 8.686, 8.448], [0.649, 2.135, 11.785], [1.947, 1.234, 5.565], [2.486, 11.618, 12.339], [2.352, 7.027, 7.254], [6.361, 5.344, 2.862], [5.705, 12.49, 0.536]], "S": [[1.245, 10.007, 11.477], [4.163, 6.077, 6.224], [8.602, 1.915, 7.396], [11.141, 10.431, 5.42], [7.52, 8.94, 12.409], [10.806, 10.2, 12.388], [1.726, 3.388, 6.243], [0.797, 0.276, 3.873], [3.951, 1.66, 4.24], [6.753, 6.282, 10.269], [5.65, 2.717, 9.636], [6.837, 3.437, 4.06], [1.574, 3.376, 2.629], [1.292, 6.404, 10.638], [5.231, 0.093, 4.342], [2.786, 2.867, 12.227], [7.331, 4.887, 6.997], [4.224, 8.069, 12.016], [7.77, 11.762, 1.324], [10.953, 7.129, 10.084], [12.77, 7.343, 0.192], [6.478, 2.958, 11.383], [3.17, 8.789, 8.4], [10.128, 1.602, 4.366], [2.782, 12.86, 7.215], [4.078, 5.483, 2.831], [5.67, 1.797, 1.058], [0.563, 7.452, 5.886], [7.243, 5.816, 0.838], [3.819, 11.445, 1.295], [8.508, 9.871, 8.884], [12.123, 0.544, 6.959], [9.822, 7.356, 6.679], [12.33, 3.786, 12.733], [7.27, 7.16, 4.085], [11.154, 4.238, 7.21], [0.404, 2.083, 9.541], [12.389, 9.768, 8.404], [9.982, 3.423, 10.409], [10.58, 12.902, 9.902]], "Sb": [[9.069, 3.571, 5.562], [8.547, 11.67, 7.165], [6.208, 9.308, 3.234], [6.032, 8.695, 10.463], [10.358, 7.791, 12.758], [10.868, 2.069, 8.552], [5.425, 5.474, 12.172], [0.021, 7.542, 2.61], [2.323, 1.063, 2.079], [8.567, 11.087, 11.945], [0.509, 9.882, 6.112], [7.676, 1.497, 2.546], [9.565, 5.359, 8.928], [4.1, 3.695, 6.646], [11.4, 2.27, 2.276], [11.216, 10.804, 3.034], [12.889, 12.427, 9.088], [1.601, 4.645, 0.528], [7.342, 7.313, 6.627], [4.55, 11.498, 6.269]], "Se": [[0.513, 0.082, 0.182], [9.865, 5.444, 3.835], [10.379, 8.264, 2.727], [9.232, 2.781, 0.958], [3.918, 8.959, 4.427], [7.759, 10.776, 4.737], [1.377, 5.326, 8.753], [3.694, 7.61, 2.419], [5.788, 12.199, 11.066], [11.95, 4.538, 3.535], [0.757, 10.061, 2.849], [6.211, 12.565, 7.884], [3.933, 4.131, 9.324], [3.609, 0.068, 10.716]]}}, "run_times": ["a learned potential's quench at 0.5 K/ps in LAMMPS, 4 melts to a run, 4 runs (399 to 401 atoms): 5,146 to 6,524 s each on 4 vCPUs (AMD EPYC, Intel Xeon).", "a learned potential's quench of 6 small cells in LAMMPS (82 atoms): 293 s on 4 vCPUs (AMD EPYC).", "r²SCAN-D3 relaxation, 6 runs (77 to 82 atoms): 134 to 536 s each on 16 vCPUs (AMD EPYC, Intel Xeon).", "r²SCAN-D3 single point, 6 runs (77 to 82 atoms): 8 to 15 s each on 16 vCPUs (AMD EPYC, Intel Xeon).", "HSE06 single point, 6 runs (77 to 82 atoms): 21 to 29 s each on 16 vCPUs (AMD EPYC)."]}